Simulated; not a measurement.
{"material": "Pd(001) on In₂O₃(110) (bixbyite structure)", "family": "metal films on oxides and halides", "design": {"metal": "Pd(001)", "substrate": "In2O3(110)"}, "interface": "Pd(001) on In₂O₃(110) (bixbyite structure)", "metal_structure": "fcc", "model": "A clean film on a clean face, at 0 K. It is strained to a common cell with at least six of its atoms to a layer, and never to a smaller one or a multiple of that, even where the two lattices match, so it usually meets the face at many different sites. The work of adhesion is the work to part them, or twice the metal's surface energy if that is less. The contact angle follows from it by the Young–Dupré equation.", "method": "r²SCAN+rVV10 with PAW at 450 eV, in the DFT code. The learned potential PET-MAD searched for the face's reconstruction and the film's placing, and DFT relaxed the lowest that it found, with the ceramic's lower half held and the film's outer layers rigid. There is no dipole correction. Each material's crystal and surface energy, and an insulator's band edges, were calculated once beforehand, and aren't among this design's timed runs.", "check_against_measurements": {"summary": "The work of adhesion was compared with published wetting, mostly read at second hand (Harding 1970, Ogino 1973, Li 1992, Gladkikh 2015, and others). Nearly all is of liquid drops, whose works were divided by 0.78, the median ratio of the liquids' measured tensions to the calculated surface energies. On 46 pairs, changes were 0.73 J/m² off, against 0.84 for predicting none, but changes of substrate alone were no better than predicting none, and Fe, Co and Ni on silica came out about 1 J/m² too low. So the least change is supported only for a change of metal. A single contact angle, fitted to all pairs, does better, at 0.60. Pairs that reacted in the laboratory were left out, though some are allowed here, such as Ti on MgO. The angle was not scored, and the height and the barrier are unchecked. Three pairs that were found later, on Y₂O₃ and BaTiO₃, were missed by 0.4 to 0.6 J/m², and leave those figures nearly as they are. Only 16 of the listed crystals were compared, so the rest are unchecked, as are films of Sb, Bi and compounds.", "properties": {"work of adhesion": {"bar": "missed, with an error in a change of 0.73 J/m² where at most 0.45 was allowed, and 73% of signs right where 80% were needed", "least_change_taken_as_resolved": "0.8 J/m²"}}, "failed": {"a work of adhesion's change between two substrates": "an error in a change of 0.68 J/m², against a bar of 0.45 and 0.60 for predicting no change"}}, "known_limit": "The work to part is the strained film's, while the metal's surface energy is the unstrained one. The contact angle, the cap on the work of adhesion and any interface energy therefore mix the two, and may be biased where the strain changes the film's area by over 5%, as it does in this cell. The size of that bias wasn't calculated.", "warnings": ["A barrier below about 1 eV may be no barrier at all, since r²SCAN's Fermi level stops near its own conduction edge, which lies up to 0.8 eV below HSE06's."], "work_of_adhesion_J_per_m2": 1.73, "work_to_part_J_per_m2": 1.73, "work_to_part_before_sides_relax_J_per_m2": 2.03, "work_to_part_by_PET_MAD_J_per_m2": 1.29, "contact_angle_degrees": 100, "metal_surface_energy_J_per_m2": 2.1, "ceramic_surface_energy_mean_of_both_faces_J_per_m2": 1.53, "first_layer_above_highest_ceramic_atom_angstrom": 2.03, "first_layer_to_nearest_ceramic_atom": {"Pd–O": {"least_angstrom": 2.1, "mean_angstrom": 2.61}, "Pd–In": {"least_angstrom": 2.53, "mean_angstrom": 2.92}}, "area_angstrom2": 72.5, "film_principal_strains": [0.0625, 0.0018], "angle_as_laid_between_film_shortest_in_plane_bond_and_face_shortest_repeat_degrees": 0.0, "k_mesh": [3, 3, 1], "electron_barrier_with_HSE06_edges_eV": 0.27, "ceramic_HSE06_gap_on_its_mesh_eV": 2.65, "barrier_range_over_the_middle_atoms_eV": 0.23, "barrier_definition": "The bulk's HSE06 conduction edge, lined up on the electrostatic potential at the slab's middle atoms, less the slab's r²SCAN+rVV10 Fermi level. The range is the span of those atoms' line-ups. That span is between single sites of a thin, relaxed slab, and isn't the mean's error. In 101 test designs the innermost atoms alone moved the mean by at most about 0.25 eV.", "bulk_HSE06_and_r2SCAN_edges_seconds_on_16_CPUs": 905, "structure_relaxed_by_PET_MAD": {"cell_angstrom": [[-2.924, 8.27, 0.0], [-8.772, 0.0, 0.0], [0.0, 0.0, 31.796]], "elements": ["O", "O", "In", "O", "In", "In", "O", "In", "O", "O", "In", "O", "O", "O", "In", "In", "O", "O", "O", "In", "O", "O", "In", "O", "In", "In", "O", "In", "O", "O", "In", "O", "O", "O", "In", "In", "O", "O", "O", "In", "O", "O", "In", "O", "In", "In", "O", "In", "O", "O", "In", "O", "O", "O", "In", "In", "O", "O", "O", "In", "O", "O", "In", "O", "In", "In", "O", "In", "O", "O", "In", "O", "O", "O", "In", "In", "O", "O", "O", "In", "Pd", "Pd", "Pd", "Pd", "Pd", "Pd", "Pd", "Pd", "Pd", "Pd", "Pd", "Pd", "Pd", "Pd", "Pd", "Pd", "Pd", "Pd", "Pd", "Pd", "Pd", "Pd", "Pd", "Pd", "Pd", "Pd", "Pd", "Pd", "Pd", "Pd", "Pd", "Pd", "Pd", "Pd", "Pd", "Pd"], "positions_angstrom": [[-2.297, 0.1, 5.5], [-5.029, 2.054, 5.558], [-7.102, 1.827, 5.794], [-2.67, 5.756, 5.714], [-7.319, 8.248, 5.914], [-10.227, 4.133, 5.922], [-9.108, 2.392, 5.707], [-4.64, 6.4, 6.093], [-6.766, 6.178, 6.046], [-9.488, 8.102, 6.023], [-1.639, 1.166, 7.237], [-9.19, 5.175, 7.426], [-6.83, 2.932, 7.524], [-2.48, 3.176, 7.482], [-4.596, 2.817, 7.577], [-10.438, 6.943, 7.495], [-4.889, 4.915, 7.729], [-3.763, 0.78, 7.808], [-3.724, 7.526, 7.733], [-7.096, 5.075, 7.827], [-9.633, 8.266, 9.02], [-0.692, 1.842, 9.082], [-10.03, 3.982, 9.168], [-6.516, 6.555, 9.336], [-7.315, 2.078, 9.428], [-4.37, 6.202, 9.388], [-2.23, 5.849, 9.417], [-4.593, 0.147, 9.639], [-5.168, 2.296, 9.661], [-7.938, 4.162, 9.713], [-10.425, 7.364, 10.9], [-4.986, 4.893, 11.02], [-2.061, 3.374, 11.035], [-3.862, 7.481, 11.066], [-1.264, 1.314, 11.177], [-7.112, 5.449, 11.177], [-3.351, 0.905, 11.279], [-7.818, 1.244, 11.336], [-8.344, 7.261, 11.34], [-4.188, 2.961, 11.419], [-8.079, 4.243, 12.664], [-10.737, 6.231, 12.706], [-4.188, 6.064, 12.719], [-5.416, 1.908, 12.934], [-1.46, 4.127, 12.983], [-4.378, -0.0, 12.968], [-6.275, 6.359, 13.042], [-7.503, 2.198, 13.228], [-0.943, 2.025, 13.249], [-3.612, 4.021, 13.318], [-7.508, 5.301, 14.514], [-3.346, 1.015, 14.633], [-3.878, 7.036, 14.612], [-8.337, 7.367, 14.68], [-10.423, 6.956, 14.724], [-4.592, 2.822, 14.775], [-7.82, 0.798, 14.93], [-9.629, 4.869, 14.954], [-6.702, 3.376, 14.959], [-1.259, 0.896, 15.012], [-3.783, 4.144, 16.283], [-6.515, 6.013, 16.278], [-7.102, 8.144, 16.332], [-9.482, 2.386, 16.571], [-4.367, 6.218, 16.562], [-7.318, 2.077, 16.626], [-5.173, 1.699, 16.648], [-1.676, 4.258, 16.844], [-10.99, 6.432, 16.784], [-2.075, -0.018, 16.928], [-4.668, 3.27, 18.1], [-7.939, 0.77, 18.315], [-7.843, 7.494, 18.293], [-6.75, 3.407, 18.173], [-7.114, 5.458, 18.258], [-1.286, 1.279, 18.354], [-9.253, 5.038, 18.47], [-4.848, 5.474, 18.571], [-2.626, 2.943, 18.516], [-9.942, 7.158, 18.418], [-6.704, 4.968, 20.812], [-7.689, 7.776, 20.497], [-10.315, 6.786, 20.894], [-12.913, 5.99, 20.475], [-8.624, 10.481, 20.56], [-11.201, 9.543, 20.489], [-13.863, 8.614, 20.65], [-9.288, 4.122, 20.47], [-14.816, 11.455, 20.552], [-4.881, 3.995, 22.483], [-5.916, 6.82, 22.516], [-8.491, 5.86, 22.543], [-11.121, 4.895, 22.51], [-6.873, 9.555, 22.463], [-9.454, 8.671, 22.509], [-12.121, 7.715, 22.512], [-10.464, 11.34, 22.473], [-13.004, 10.487, 22.418], [-6.715, 4.941, 24.35], [-7.69, 7.698, 24.35], [-10.289, 6.779, 24.35], [-12.888, 5.86, 24.35], [-8.664, 10.454, 24.35], [-11.263, 9.535, 24.35], [-13.862, 8.616, 24.35], [-9.314, 4.022, 24.35], [-14.837, 11.373, 24.35], [-4.928, 4.022, 26.296], [-5.903, 6.779, 26.296], [-8.502, 5.86, 26.296], [-11.101, 4.941, 26.296], [-6.877, 9.535, 26.296], [-9.476, 8.616, 26.296], [-12.075, 7.698, 26.296], [-10.451, 11.373, 26.296], [-13.05, 10.454, 26.296]]}, "structure_relaxed_by_DFT": {"cell_angstrom": [[-2.924, 8.27, 0.0], [-8.772, 0.0, 0.0], [0.0, 0.0, 31.796]], "elements": ["O", "O", "In", "O", "In", "In", "O", "In", "O", "O", "In", "O", "O", "O", "In", "In", "O", "O", "O", "In", "O", "O", "In", "O", "In", "In", "O", "In", "O", "O", "In", "O", "O", "O", "In", "In", "O", "O", "O", "In", "O", "O", "In", "O", "In", "In", "O", "In", "O", "O", "In", "O", "O", "O", "In", "In", "O", "O", "O", "In", "O", "O", "In", "O", "In", "In", "O", "In", "O", "O", "In", "O", "O", "O", "In", "In", "O", "O", "O", "In", "Pd", "Pd", "Pd", "Pd", "Pd", "Pd", "Pd", "Pd", "Pd", "Pd", "Pd", "Pd", "Pd", "Pd", "Pd", "Pd", "Pd", "Pd", "Pd", "Pd", "Pd", "Pd", "Pd", "Pd", "Pd", "Pd", "Pd", "Pd", "Pd", "Pd", "Pd", "Pd", "Pd", "Pd", "Pd", "Pd"], "positions_angstrom": [[-2.297, 0.1, 5.5], [-5.029, 2.054, 5.558], [-7.102, 1.827, 5.794], [-2.67, 5.756, 5.714], [-7.319, 8.248, 5.914], [-10.227, 4.133, 5.922], [-9.108, 2.392, 5.707], [-4.64, 6.4, 6.093], [-6.766, 6.178, 6.046], [-9.488, 8.102, 6.023], [-1.639, 1.166, 7.237], [-9.19, 5.175, 7.426], [-6.83, 2.932, 7.524], [-2.48, 3.176, 7.482], [-4.596, 2.817, 7.577], [-10.438, 6.943, 7.495], [-4.889, 4.915, 7.729], [-3.763, 0.78, 7.808], [-3.724, 7.526, 7.733], [-7.096, 5.075, 7.827], [-9.633, 8.266, 9.02], [-0.692, 1.842, 9.082], [-10.03, 3.982, 9.168], [-6.516, 6.555, 9.336], [-7.315, 2.078, 9.428], [-4.37, 6.202, 9.388], [-2.23, 5.849, 9.417], [-4.593, 0.147, 9.639], [-5.168, 2.296, 9.661], [-7.938, 4.162, 9.713], [-10.425, 7.364, 10.9], [-4.986, 4.893, 11.02], [-2.061, 3.374, 11.035], [-3.862, 7.481, 11.066], [-1.264, 1.314, 11.177], [-7.112, 5.449, 11.177], [-3.351, 0.905, 11.279], [-7.818, 1.244, 11.336], [-8.344, 7.261, 11.34], [-4.188, 2.961, 11.419], [-8.079, 4.244, 12.65], [-10.736, 6.229, 12.691], [-4.186, 6.063, 12.723], [-5.415, 1.911, 12.919], [-1.459, 4.126, 12.987], [-4.376, 0.002, 12.973], [-6.274, 6.357, 13.026], [-7.5, 2.2, 13.23], [-0.942, 2.024, 13.236], [-3.612, 4.019, 13.305], [-7.509, 5.302, 14.509], [-3.336, 1.018, 14.609], [-3.874, 7.039, 14.594], [-8.337, 7.365, 14.666], [-10.421, 6.956, 14.721], [-4.588, 2.826, 14.773], [-7.808, 0.795, 14.899], [-9.627, 4.871, 14.938], [-6.702, 3.379, 14.933], [-1.248, 0.901, 15.01], [-3.786, 4.148, 16.262], [-6.504, 6.019, 16.248], [-7.086, 8.154, 16.317], [-9.466, 2.389, 16.531], [-4.36, 6.223, 16.556], [-7.305, 2.077, 16.612], [-5.155, 1.714, 16.617], [-1.675, 4.252, 16.838], [-10.991, 6.429, 16.761], [-2.059, -0.006, 16.902], [-4.65, 3.268, 18.105], [-7.906, 0.765, 18.229], [-7.843, 7.508, 18.226], [-6.738, 3.417, 18.14], [-7.102, 5.469, 18.238], [-1.261, 1.282, 18.347], [-9.226, 5.044, 18.414], [-4.85, 5.475, 18.535], [-2.582, 2.974, 18.457], [-9.933, 7.155, 18.396], [-6.706, 4.951, 20.784], [-7.712, 7.759, 20.454], [-10.314, 6.774, 20.868], [-12.918, 6.01, 20.443], [-8.655, 10.478, 20.533], [-11.248, 9.532, 20.457], [-13.895, 8.592, 20.621], [-9.286, 4.079, 20.427], [-14.849, 11.439, 20.509], [-4.878, 3.994, 22.437], [-5.925, 6.82, 22.47], [-8.49, 5.859, 22.487], [-11.122, 4.888, 22.454], [-6.885, 9.556, 22.415], [-9.458, 8.669, 22.46], [-12.128, 7.72, 22.456], [-10.476, 11.336, 22.436], [-13.019, 10.488, 22.369], [-6.714, 4.942, 24.271], [-7.689, 7.698, 24.271], [-10.288, 6.779, 24.271], [-12.887, 5.86, 24.271], [-8.664, 10.455, 24.271], [-11.262, 9.536, 24.271], [-13.862, 8.617, 24.271], [-9.313, 4.023, 24.271], [-14.836, 11.374, 24.271], [-4.927, 4.023, 26.217], [-5.902, 6.779, 26.217], [-8.501, 5.86, 26.217], [-11.1, 4.942, 26.217], [-6.877, 9.536, 26.217], [-9.476, 8.617, 26.217], [-12.075, 7.698, 26.217], [-10.45, 11.374, 26.217], [-13.049, 10.455, 26.217]]}, "run_times": ["search of a film's placings with PET-MAD (116 atoms): 91 s on 16 vCPUs (AMD EPYC).", "r²SCAN+rVV10 relaxation of a slab, 5 runs (36 to 116 atoms): 27 to 162 s each on 16 vCPUs (AMD EPYC, Intel Xeon).", "r²SCAN+rVV10 levels of a slab (116 atoms): 103 s on 16 vCPUs (Intel Xeon)."]}